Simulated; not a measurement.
{"material": "amorphous W₆₅Si₃₅", "nominal_atomic_percent": {"Si": 35.0, "W": 65.0}, "how_its_cells_were_made": "The learned potential PET-MAD-S 1.6 cooled 6 melts of about 100 atoms (starting temperature 2800 to 3200 K) at 31 to 35 K/ps, with its pressure corrected to DFT's, to 45% of their starting temperature, and then to 300 K in a few ps. VASP, in r²SCAN at one k-point, without spin, then relaxed each glass's atoms and volume at 0 K. So fast a quench leaves more disorder than a real glass has, and the composition may really crystallise or unmix.", "cell": "Number 5 of 5. One cell's values scatter about the glass's.", "atoms_in_the_cell": {"Si": 35, "W": 65}, "structure": {"method": "A learned potential's quench, relaxed in r²SCAN by VASP.", "cubic_cell_side_angstrom": 11.445, "positions_angstrom": {"Si": [[3.11, 5.19, 6.77], [1.88, 0.08, 8.49], [10.55, 1.47, 0.34], [4.65, 5.56, 10.53], [9.48, 4.4, 0.12], [3.22, 2.02, 2.28], [6.3, 1.26, 10.22], [2.73, 10.37, 2.26], [7.03, 0.43, 5.07], [7.18, 2.89, 5.49], [7.31, 6.62, 6.0], [7.72, 9.3, 10.25], [4.9, 10.53, 5.11], [8.99, 9.66, 2.71], [7.1, 5.57, 9.73], [8.83, 0.66, 6.85], [2.25, 10.8, 10.81], [3.59, 9.07, 9.45], [0.92, 4.63, 10.26], [10.45, 0.33, 2.79], [10.44, 7.71, 8.21], [5.53, 8.5, 8.0], [10.98, 3.84, 5.31], [3.61, 6.29, 4.17], [0.28, 0.72, 4.97], [8.94, 8.47, 6.26], [4.82, 3.34, 7.27], [4.96, 8.49, 3.05], [2.65, 8.0, 2.06], [1.99, 4.65, 2.85], [9.63, 2.8, 2.19], [2.43, 1.54, 6.62], [8.06, 2.83, 9.27], [8.49, 6.01, 2.11], [11.42, 6.99, 10.55]], "W": [[3.33, 3.96, 0.45], [9.38, 7.58, 4.0], [0.61, 7.22, 3.32], [10.47, 2.79, 9.76], [5.04, 6.05, 8.07], [4.19, 9.39, 0.43], [0.96, 6.21, 8.19], [7.31, 3.55, 2.9], [6.6, 10.92, 0.42], [1.14, 0.56, 1.43], [10.09, 9.07, 10.24], [5.13, 7.88, 5.59], [10.65, 5.0, 2.92], [0.48, 3.45, 0.97], [0.92, 9.14, 0.55], [7.22, 4.51, 7.5], [4.59, 4.34, 2.78], [9.51, 1.9, 4.56], [8.54, 4.89, 4.69], [8.12, 2.14, 0.28], [9.94, 5.28, 9.06], [5.73, 3.52, 9.89], [4.48, 6.59, 1.35], [7.08, 8.31, 1.46], [5.7, 2.19, 1.36], [8.65, 6.78, 11.09], [0.43, 9.8, 3.5], [2.83, 7.79, 7.21], [7.12, 9.37, 4.29], [2.66, 6.92, 10.28], [1.69, 2.05, 10.16], [4.05, 1.41, 8.69], [10.25, 7.88, 1.41], [5.46, 4.85, 5.35], [8.62, 0.24, 9.45], [7.93, 7.48, 8.32], [1.31, 6.14, 0.99], [3.97, 0.96, 11.41], [1.28, 10.44, 6.31], [7.06, 10.15, 6.95], [3.1, 4.12, 9.06], [7.82, 0.61, 2.75], [2.71, 0.44, 4.26], [1.18, 5.74, 5.36], [6.57, 5.0, 0.72], [9.68, 10.57, 5.01], [9.94, 5.92, 6.51], [9.29, 10.76, 0.57], [3.8, 10.4, 7.27], [0.69, 2.51, 3.38], [6.55, 1.43, 7.63], [9.37, 3.12, 7.1], [1.17, 9.04, 8.88], [11.24, 1.17, 7.55], [2.9, 3.44, 4.87], [5.16, 10.96, 2.67], [5.23, 2.02, 4.1], [5.56, 10.55, 9.43], [0.13, 8.11, 5.99], [0.78, 3.68, 7.64], [2.81, 8.81, 4.57], [11.35, 11.37, 10.05], [10.16, 10.14, 7.69], [5.81, 7.75, 10.48], [6.47, 6.5, 3.5]]}}, "density": {"method": "The volume that VASP's r²SCAN gave after the learned potential's quench.", "known_error": "Against 31 measured amorphous metals it was 3% high on average, and its root-mean-square error in a change was 9%.", "g_per_cm3": 14.3}, "resistivity": {"method": "Calculated by the Kubo–Greenwood formula, in r²SCAN without spin, by our plane-wave PAW DFT code, at 500 eV on a shifted 3×3×3 mesh. The formula's delta function is broadened to a half-width of 0.1 eV at 1/e of its height. The conductivity is averaged over the axes. The structure is VASP's relaxed one, with no thermal motion, so the temperature enters only by the Fermi function. Spin–orbit coupling, localisation beyond the cell, and a real sample's impurities, voids and surfaces are left out.", "known_error": "It narrowly missed our bar on 93 measured amorphous metals with under 40% of Mn, Fe and Co. It was about 10% low on average, and the root-mean-square error of the logarithm was 26% (32% among films), against 53% for one constant. By a split made afterwards, the 71 that are based on transition metals give 21% against 28%, with 83% of clearly different pairs in the right order, where our bar is 85%. All ten that measure over 300 µΩ cm came out at 0.4 to 0.7 of that. Only one of the 93 held nitrogen, and none was a boride or phosphide of an early transition metal.", "cautions": ["Some of these results are doubtful; see the notes after them."], "at_300_k_microohm_cm": 183.0, "at_other_broadenings_microohm_cm": {"0.05 eV": 197.0, "0.2 eV": 170.0, "0.4 eV": 164.0}, "notes_on_the_results": {"cautions": ["In this cell, the program found no broadening at which the conductivity is level at 300 K.", "Among the checked alloys that were calculated at 100 to 200 µΩ cm, one constant did as well as this method (22%), so a small difference from another such alloy may not be real."]}}, "density_of_states": {"method": "Our sums over the same levels, in r²SCAN without spin, by our plane-wave PAW DFT code, each broadened by exp(−x²/s²) with s = 0.15 eV, and counting both spins.", "known_error": "It wasn't checked against measurements. A measured Sommerfeld coefficient is larger than the bare one, by the electrons' coupling to vibrations and spins.", "at_the_fermi_level_per_ev_and_atom": 0.51}, "run_times": ["r²SCAN ground state and Kubo–Greenwood sums in our DFT code (100 atoms): 180 s on 16 vCPUs (AMD EPYC)."]}